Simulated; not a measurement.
{"formula": "GaSe", "space_group": "P6_3/mmc", "property": "lattice thermal conductivity", "of": {"temperature_K": 300}, "method": {"name": "the phonons' Boltzmann equation with three-phonon, four-phonon and isotope scattering, and wave-like tunnelling between branches, on forces from r²SCAN+rVV10", "program": "The DFT code, phono3py 4.13 and FourPhonon 1.3, with our own scripts for the force constants", "known_error": "In our test of r²SCAN+rVV10 near 300 K on 14 crystals of layers or chains, and none of molecules, it was typically a factor of 1.4 from the measured value, and mostly too high."}, "notes": ["The conductivity is a mean over directions, for the perfect lattice as it is at 0 K, whether or not that survives to this temperature.", "The force constants were fitted to the forces in 78 randomly displaced supercells, with Born charges found by perturbation theory with r²SCAN.", "Across weak bonds the value is the least sure: in three layered crystals, other random supercells moved it by 11 to 24%, and the ratio of the best direction to the worst by up to 37%.", "The strongest bonds set the cubic forces' share, which says little of a loosely held atom.", "The carriers' medians are weighted by the heat that each mode carries, and that of the free path needn't be the product of the other two. These medians follow whichever modes still carry the heat, so more scattering can raise them.", "The carriers' speed along a direction is only its part that way, and the figures that name no direction are of the mean.", "Branches are counted from the lowest at each wavevector.", "The phonons' mesh has 1,445 wavevectors, and a listed mode's share of the heat is that of all its equivalent wavevectors together. The modes nearest Γ also stand for the longer waves that the mesh misses, so their shares, and those of the lowest frequencies, depend on the mesh.", "The grains' walls are taken to scatter every phonon. The values by axis within one grain have the bulk crystal's tunnelling.", "Wavevectors q are in the reciprocal axes of the conventional cell.", "The remaining notes are on the crystal's structure and ground state.", "The gap in r²SCAN+rVV10 is typically 20 to 30% too narrow, by our tests."], "caution": "Some of these results are doubtful; see the notes after them.", "structure": {"cell": {"a": 3.754, "c": 16.115}, "sites": [["Ga", "4f", "1/3", "2/3", 0.1745], ["Se", "4f", "1/3", "2/3", 0.6027]], "relaxed_in": "r²SCAN+rVV10", "starting_structure": "a measured one from the Crystallography Open Database"}, "values": {"conductivity_W_per_m_K": 18, "conductivity_by_axis_W_per_m_K": {"a": 26, "b": 26, "c": 1.8}, "isotopically_pure_conductivity_W_per_m_K": 19, "conductivity_in_100_nm_grains_W_per_m_K": 8.0, "conductivity_by_axis_within_one_100_nm_grain_W_per_m_K": {"a": 12, "b": 12, "c": 0.78}, "frequency_below_which_heat_is_carried_in_100_nm_grains_cm-1": {"50%": 66, "90%": 110}, "percent_of_heat_by_the_lowest_three_branches_in_100_nm_grains": 33, "lattice_thermal_diffusivity_mm2_per_s": 11, "isochoric_heat_capacity_MJ_per_m3_K": 1.59, "heat_carriers": {"median_free_path_nm": 140, "median_speed_km_per_s": 2.1, "median_lifetime_ps": 51, "percent_of_heat_capacity_that_carries_half_the_heat": 2.3}, "heat_carriers_along_the_best_direction": {"median_speed_km_per_s": 1.8, "median_lifetime_ps": 50, "percent_of_heat_capacity_that_carries_half_the_heat": 1.5}, "heat_carriers_along_the_worst_direction": {"median_speed_km_per_s": 1.0, "median_lifetime_ps": 82, "percent_of_heat_capacity_that_carries_half_the_heat": 0.26}, "frequency_below_which_heat_is_carried_cm-1": {"50%": 51, "90%": 102}, "percent_of_heat_by_frequency_cm-1": {"0 to 20": 10, "20 to 40": 23, "40 to 60": 29, "60 to 80": 18, "80 to 100": 9, "100 to 120": 9, "over 120": 2}, "percent_of_heat_by_branch": {"1": 12, "2": 14, "3": 13, "4": 16, "5": 16, "6": 11, "7 to 24": 18}, "modes_that_carry_the_most_heat": [{"branch": 4, "at": "q = (1/17, 0, 0)", "equivalent_wavevectors": 6, "frequency_cm-1": 27, "speed_km_per_s": 4.3, "lifetime_ps": 210, "percent_of_heat": 4.0}, {"branch": 2, "at": "q = (1/17, 0, 0)", "equivalent_wavevectors": 6, "frequency_cm-1": 16, "speed_km_per_s": 2.6, "lifetime_ps": 470, "percent_of_heat": 3.2}, {"branch": 2, "at": "q = (1/17, 0, 1/5)", "equivalent_wavevectors": 12, "frequency_cm-1": 17, "speed_km_per_s": 2.5, "lifetime_ps": 280, "percent_of_heat": 3.1}, {"branch": 4, "at": "q = (1/17, 0, 1/5)", "equivalent_wavevectors": 12, "frequency_cm-1": 28, "speed_km_per_s": 4.2, "lifetime_ps": 87, "percent_of_heat": 2.5}, {"branch": 5, "at": "q = (1/17, 1/17, 1/5)", "equivalent_wavevectors": 12, "frequency_cm-1": 46, "speed_km_per_s": 3.7, "lifetime_ps": 110, "percent_of_heat": 2.1}, {"branch": 5, "at": "q = (1/17, 0, 2/5)", "equivalent_wavevectors": 12, "frequency_cm-1": 30, "speed_km_per_s": 3.8, "lifetime_ps": 89, "percent_of_heat": 1.8}, {"branch": 3, "at": "q = (2/17, 1/17, 1/5)", "equivalent_wavevectors": 24, "frequency_cm-1": 43, "speed_km_per_s": 2.4, "lifetime_ps": 110, "percent_of_heat": 1.5}, {"branch": 5, "at": "q = (2/17, 0, 1/5)", "equivalent_wavevectors": 12, "frequency_cm-1": 52, "speed_km_per_s": 3.8, "lifetime_ps": 74, "percent_of_heat": 1.4}], "heat_capacity_weighted_anharmonic_linewidth_percent_of_frequency": 0.7, "cubic_forces_at_classical_thermal_displacements_percent_of_harmonic": 17, "four_phonon_percent_of_heat_carrying_phonons_scattering": 11, "tunnelling_percent_of_conductivity": 0}, "measured": ["Measured on GaSe (P-6m2): thermal conductivity 16.2 W/(m K) (single crystal, in the basal plane, 300 K, read from curves of Guseinov & Rasulov 1966).", "Measured on GaSe (phase not stated): thermal conductivity 9 W/(m K) (in the basal plane).", "Measured on GaSe (P-6m2): thermal conductivity 2 W/(m K) (single crystal, along c, 300 K, read from curves of Guseinov & Rasulov 1966)."], "ground_state": {"method": "r²SCAN+rVV10", "program": "dft", "energy_above_hull_meV_per_atom": 0, "magnetic_order": "none"}, "notes_on_the_results": {"notes": ["The conductivity would be 16% higher without four-phonon scattering, and 13% lower in the relaxation-time approximation.", "Our own correction for the longest sound waves, which phono3py's mesh samples poorly, gives 7% of the conductivity.", "By the fitted force constants, the lowest optical mode at Γ is 19 cm⁻¹, moving the atoms mostly perpendicular to c, with 53% of its kinetic energy on Se and 47% on Ga; and the lowest mode of the waves that double the cell, at A, is 13 cm⁻¹, moving the atoms mostly perpendicular to c, with 53% of its kinetic energy on Se and 47% on Ga. Under 40 cm⁻¹ the fit can be off by tens of cm⁻¹, and can hide a weak instability.", "A separate calculation of its harmonic spectrum, by frozen waves, found no imaginary mode at its own wavevectors."]}, "run_times": {"this_property": ["Drawing of randomly displaced supercells: 1 s on 4 vCPUs (AMD EPYC).", "r²SCAN+rVV10 single point, 66 runs: from 8 s (32 atoms, 9 k-points) to 29 s (24 atoms, 36 k-points) on 16 vCPUs (AMD EPYC), summing to 13 min.", "r²SCAN+rVV10 single point, 16 runs (24 atoms): from 17 s to 28 s (both of those: 10 k-points) on 4 vCPUs (AMD EPYC), summing to 6.1 min.", "r²SCAN DFPT permittivity and Born charges with their ground state (8 atoms, 128 k-points, 432-point k-mesh for the density and further k-points of its own for the field's response): 32 s on 16 vCPUs (AMD EPYC).", "phono3py and FourPhonon, phonon Boltzmann transport with three-phonon scattering and randomly sampled four-phonon processes, after a fit of force constants to given forces (8 atoms, 1,445 three-phonon q-points): 3.5 min on 16 vCPUs (AMD EPYC).", "Together these used 5.0 vCPU-hours."]}}